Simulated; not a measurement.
{"material": "Sn(100) on ZnF₂(100) (rutile structure)", "family": "metal films on oxides and halides", "design": {"metal": "Sn(100)", "substrate": "ZnF2(100)"}, "interface": "Sn(100) on ZnF₂(100) (rutile structure)", "metal_structure": "β-tin", "model": "A clean film on a clean face, at 0 K. It is strained to a common cell with at least six of its atoms to a layer, and never to a smaller one or a multiple of that, even where the two lattices match, so it usually meets the face at many different sites. The work of adhesion is the work to part them, or twice the metal's surface energy if that is less. The contact angle follows from it by the Young–Dupré equation.", "method": "r²SCAN+rVV10 with PAW at 450 eV, in the DFT code. The learned potential PET-MAD searched for the face's reconstruction and the film's placing, and DFT relaxed the lowest that it found, with the ceramic's lower half held and the film's outer layers rigid. There is no dipole correction. Each material's crystal and surface energy, and an insulator's band edges, were calculated once beforehand, and aren't among this design's timed runs.", "check_against_measurements": {"summary": "The work of adhesion was compared with published wetting, mostly read at second hand (Harding 1970, Ogino 1973, Li 1992, Gladkikh 2015, and others). Nearly all is of liquid drops, whose works were divided by 0.78, the median ratio of the liquids' measured tensions to the calculated surface energies. On 46 pairs, changes were 0.73 J/m² off, against 0.84 for predicting none, but changes of substrate alone were no better than predicting none, and Fe, Co and Ni on silica came out about 1 J/m² too low. So the least change is supported only for a change of metal. A single contact angle, fitted to all pairs, does better, at 0.60. Pairs that reacted in the laboratory were left out, though some are allowed here, such as Ti on MgO. The angle was not scored, and the height and the barrier are unchecked. Three pairs that were found later, on Y₂O₃ and BaTiO₃, were missed by 0.4 to 0.6 J/m², and leave those figures nearly as they are. Only 16 of the listed crystals were compared, so the rest are unchecked, as are films of Sb, Bi and compounds.", "properties": {"work of adhesion": {"bar": "missed, with an error in a change of 0.73 J/m² where at most 0.45 was allowed, and 73% of signs right where 80% were needed", "least_change_taken_as_resolved": "0.8 J/m²"}}, "failed": {"a work of adhesion's change between two substrates": "an error in a change of 0.68 J/m², against a bar of 0.45 and 0.60 for predicting no change"}}, "known_limit": "The work to part is the strained film's, while the metal's surface energy is the unstrained one. The contact angle, the cap on the work of adhesion and any interface energy therefore mix the two, and may be biased where the strain changes the film's area by over 5%, as it does in this cell. The size of that bias wasn't calculated.", "warnings": ["A barrier below about 1 eV may be no barrier at all, since r²SCAN's Fermi level stops near its own conduction edge, which lies up to 0.8 eV below HSE06's."], "work_of_adhesion_J_per_m2": 0.27, "work_to_part_J_per_m2": 0.27, "work_to_part_before_sides_relax_J_per_m2": 0.28, "work_to_part_by_PET_MAD_J_per_m2": 0.29, "given_back_as_sides_relax_J_per_m2": {"film": 0.0, "ceramic": 0.01}, "contact_angle_degrees": 123, "metal_surface_energy_J_per_m2": 0.59, "ceramic_surface_energy_mean_of_both_faces_J_per_m2": 0.8, "first_layer_above_highest_ceramic_atom_angstrom": 2.89, "first_layer_to_nearest_ceramic_atom": {"Sn–F": {"least_angstrom": 2.91, "mean_angstrom": 3.17, "film_atoms": 6, "film_atoms_near_the_least": 4, "near_means_within_angstrom": 0.35}, "Sn–Zn": {"least_angstrom": 4.16, "mean_angstrom": 4.33, "film_atoms": 6, "film_atoms_near_the_least": 4, "near_means_within_angstrom": 0.35}}, "in_the_top_angstrom_of_a_cell_of_the_bare_face": "1 F and 1 Zn", "area_angstrom2": 58.4, "film_principal_strains": [0.063, -0.0105], "angle_as_laid_between_film_shortest_in_plane_bond_and_face_shortest_repeat_degrees": 14.1, "k_mesh": [4, 3, 1], "electron_barrier_with_HSE06_edges_eV": 0.35, "ceramic_HSE06_gap_on_its_mesh_eV": 6.19, "barrier_range_over_the_middle_atoms_eV": 0.04, "barrier_definition": "The bulk's HSE06 conduction edge, lined up on the electrostatic potential at the slab's middle atoms, less the slab's r²SCAN+rVV10 Fermi level. The range is the span of those atoms' line-ups. That span is between single sites of a thin, relaxed slab, and isn't the mean's error. In 173 test designs the innermost atoms alone moved the mean by at most about 0.25 eV.", "bulk_HSE06_and_r2SCAN_edges_seconds_on_16_CPUs": 20, "crystals": ["ZnF₂ is indexed in P42/mnm, with a = 4.683 Å, c = 3.118 Å, as DFT relaxed it. It started from the Crystallography Open Database's entry 2103615, which PET-MAD relaxed first."], "structure_relaxed_by_PET_MAD": {"cell_angstrom": [[0.0, 6.237, 0.0], [-9.366, 0.0, 0.0], [0.0, 0.0, 31.569]], "elements": ["F", "F", "F", "F", "Zn", "Zn", "Zn", "Zn", "F", "F", "F", "F", "F", "F", "F", "F", "Zn", "Zn", "Zn", "Zn", "F", "F", "F", "F", "F", "F", "F", "F", "Zn", "Zn", "Zn", "Zn", "F", "F", "F", "F", "F", "F", "F", "F", "Zn", "Zn", "Zn", "Zn", "F", "F", "F", "F", "Sn", "Sn", "Sn", "Sn", "Sn", "Sn", "Sn", "Sn", "Sn", "Sn", "Sn", "Sn", "Sn", "Sn", "Sn", "Sn", "Sn", "Sn", "Sn", "Sn", "Sn", "Sn", "Sn", "Sn"], "positions_angstrom": [[-2.964, 6.233, 5.5], [-7.647, 6.233, 5.5], [-2.964, 3.115, 5.5], [-7.647, 3.115, 5.5], [-2.39, 1.556, 6.48], [-7.073, 1.556, 6.48], [-2.39, 4.674, 6.48], [-7.073, 4.674, 6.48], [-1.305, 6.236, 7.346], [-5.988, 6.236, 7.346], [-1.305, 3.117, 7.346], [-5.988, 3.117, 7.346], [-3.711, 1.558, 7.964], [-8.394, 1.558, 7.964], [-3.711, 4.677, 7.964], [-8.394, 4.677, 7.964], [-0.002, 6.236, 8.852], [-4.685, 6.236, 8.852], [-0.002, 3.118, 8.852], [-4.685, 3.118, 8.852], [-0.923, 1.559, 9.776], [-5.606, 1.559, 9.776], [-0.923, 4.678, 9.776], [-5.606, 4.678, 9.776], [-3.312, 0.0, 10.376], [-7.998, -0.002, 10.385], [-3.312, 3.117, 10.376], [-7.998, 3.116, 10.385], [-2.33, 1.558, 11.184], [-7.003, 1.558, 11.182], [-2.333, 4.676, 11.18], [-7.004, 4.677, 11.182], [-1.364, 6.232, 12.147], [-6.053, 6.236, 12.146], [-1.363, 3.117, 12.146], [-6.053, 3.118, 12.146], [-3.61, 1.562, 12.762], [-8.3, 1.551, 12.766], [-3.619, 4.68, 12.757], [-8.303, 4.669, 12.766], [0.017, 6.22, 13.54], [-4.677, 6.242, 13.561], [0.016, 3.102, 13.54], [-4.678, 3.124, 13.561], [-0.555, 1.536, 14.649], [-5.255, 1.566, 14.636], [-0.563, 4.655, 14.649], [-5.252, 4.684, 14.639], [-3.559, 7.691, 17.478], [-6.715, 7.696, 17.457], [-9.836, 7.721, 17.345], [-3.544, 4.572, 17.482], [-6.695, 4.577, 17.443], [-9.796, 4.602, 17.344], [-1.831, 4.571, 20.185], [-4.98, 4.574, 20.202], [-8.102, 4.57, 20.177], [-2.136, 7.688, 20.193], [-5.272, 7.691, 20.203], [-8.412, 7.689, 20.176], [-3.186, 7.691, 23.136], [-6.308, 7.691, 23.136], [-9.43, 7.691, 23.136], [-3.966, 4.573, 23.136], [-7.088, 4.573, 23.136], [-10.21, 4.573, 23.136], [-1.625, 4.573, 26.069], [-4.747, 4.573, 26.069], [-7.869, 4.573, 26.069], [-2.405, 7.691, 26.069], [-5.527, 7.691, 26.069], [-8.649, 7.691, 26.069]]}, "structure_relaxed_by_DFT": {"cell_angstrom": [[0.0, 6.237, 0.0], [-9.366, 0.0, 0.0], [0.0, 0.0, 31.569]], "elements": ["F", "F", "F", "F", "Zn", "Zn", "Zn", "Zn", "F", "F", "F", "F", "F", "F", "F", "F", "Zn", "Zn", "Zn", "Zn", "F", "F", "F", "F", "F", "F", "F", "F", "Zn", "Zn", "Zn", "Zn", "F", "F", "F", "F", "F", "F", "F", "F", "Zn", "Zn", "Zn", "Zn", "F", "F", "F", "F", "Sn", "Sn", "Sn", "Sn", "Sn", "Sn", "Sn", "Sn", "Sn", "Sn", "Sn", "Sn", "Sn", "Sn", "Sn", "Sn", "Sn", "Sn", "Sn", "Sn", "Sn", "Sn", "Sn", "Sn"], "positions_angstrom": [[-2.964, 6.233, 5.5], [-7.647, 6.233, 5.5], [-2.964, 3.115, 5.5], [-7.647, 3.115, 5.5], [-2.39, 1.556, 6.48], [-7.073, 1.556, 6.48], [-2.39, 4.674, 6.48], [-7.073, 4.674, 6.48], [-1.305, 6.236, 7.346], [-5.988, 6.236, 7.346], [-1.305, 3.117, 7.346], [-5.988, 3.117, 7.346], [-3.711, 1.558, 7.964], [-8.394, 1.558, 7.964], [-3.711, 4.677, 7.964], [-8.394, 4.677, 7.964], [-0.002, 6.236, 8.852], [-4.685, 6.236, 8.852], [-0.002, 3.118, 8.852], [-4.685, 3.118, 8.852], [-0.923, 1.559, 9.776], [-5.606, 1.559, 9.776], [-0.923, 4.678, 9.776], [-5.606, 4.678, 9.776], [-3.291, -0.002, 10.323], [-7.972, -0.003, 10.321], [-3.291, 3.116, 10.323], [-7.972, 3.117, 10.321], [-2.338, 1.556, 11.213], [-7.014, 1.557, 11.21], [-2.337, 4.674, 11.214], [-7.014, 4.675, 11.211], [-1.336, 6.234, 12.076], [-6.016, 6.234, 12.072], [-1.336, 3.114, 12.076], [-6.016, 3.116, 12.072], [-3.601, 1.556, 12.774], [-8.285, 1.555, 12.758], [-3.601, 4.674, 12.771], [-8.282, 4.673, 12.764], [-0.023, 6.227, 13.563], [-4.716, 6.233, 13.578], [-0.023, 3.109, 13.563], [-4.716, 3.114, 13.578], [-0.67, 1.55, 14.533], [-5.396, 1.557, 14.52], [-0.685, 4.668, 14.526], [-5.389, 4.675, 14.521], [-3.583, 7.689, 17.419], [-6.726, 7.693, 17.41], [-9.851, 7.702, 17.439], [-3.547, 4.571, 17.412], [-6.683, 4.575, 17.409], [-9.791, 4.584, 17.436], [-1.934, 4.576, 20.174], [-5.042, 4.58, 20.15], [-8.161, 4.574, 20.166], [-2.094, 7.693, 20.173], [-5.211, 7.699, 20.161], [-8.327, 7.693, 20.165], [-3.184, 7.693, 23.052], [-6.306, 7.693, 23.052], [-9.428, 7.693, 23.052], [-3.965, 4.574, 23.052], [-7.087, 4.574, 23.052], [-10.208, 4.574, 23.052], [-1.623, 4.574, 25.986], [-4.745, 4.574, 25.986], [-7.867, 4.574, 25.986], [-2.404, 7.693, 25.986], [-5.526, 7.693, 25.986], [-8.648, 7.693, 25.986]]}, "run_times": ["search of a film's placings with PET-MAD (72 atoms): 37 s on 16 vCPUs (Intel Xeon).", "r²SCAN+rVV10 relaxation of a slab, 5 runs (24 to 72 atoms): 30 to 117 s each on 16 vCPUs (AMD EPYC, Intel Xeon).", "r²SCAN+rVV10 levels of a slab (72 atoms): 42 s on 16 vCPUs (AMD EPYC)."]}